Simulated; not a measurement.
{"formula": "CaO", "space_group": "Fm-3m", "property": "point defect", "of": {"defect": "S on O's site"}, "method": {"name": "r²SCAN supercell at one k-point, searched from several starting structures in PBEsol, relaxed in VASP, given its energies by single points in our DFT code, corrected for its size, and set against HSE06's band edges", "program": "VASP 6.6.1 for the supercells' structures, with our DFT code for their energies, our DFT code for the band edges and the permittivity, and pydefect 0.10.1 for the correction", "known_error": "This sort of defect wasn't checked systematically, but donors' levels deeper than 0.1 eV were 0.4 eV from measured ones on average, and anion vacancies' 0.6 eV, and localised holes were up to 0.8 eV too deep; formation energies were 0.5 eV off for Schottky and Frenkel pairs, nearly all in halides, and a like calculation of neutral oxygen vacancies was 0.8 eV off. All those tests but the oxygen vacancies' had VASP's energies for the supercells, and not our DFT code's. The cells weren't relaxed again in our DFT code, which would usually change the energies only slightly."}, "notes": ["O₂ is taken as no richer than at 1000 K and 1 bar, and all else is at 0 K.", "An electron that might trap itself beside it wasn't sought. Only the nearest neighbours are listed, so longer bonds may be left out. HSE06 often makes so wide a gap too narrow, by a few tenths of an eV or, in the widest, by over 2 eV, so levels may lie further from one edge or both than is given, and one just inside the true gap may be missed. The edges' error also passes into the formation energies of charged states, and of those with a shallow or localised carrier.", "The remaining notes are on the crystal's structure and ground state.", "The gap in r²SCAN is typically 20 to 30% too narrow, by our tests."], "caution": "Some of these results are doubtful; see the notes after them.", "values": {"host_band_gap_eV": 5.31, "stable_charges": [1, 0], "transition_levels": [{"charges": "+1/0", "above_valence_band_eV": 0.53, "below_conduction_band_eV": 4.79, "kind": "hole localised at the defect"}], "formation_energy_with_fermi_level_at_valence_band_top_eV": {"+2": 1.63, "+1": 1.4, "0": 1.92}, "formation_energy_with_fermi_level_in_mid_gap_eV": 1.92, "growth_for_these_energies": {"favours_the_defect": "most", "chemical_potentials_from_elements_at_0_K_eV": {"S": -0.84, "O": -2.36}, "in_equilibrium_with": ["solid CaS from the Materials Project"]}, "unpaired_electrons": {"+1": 1, "0": 0}}, "structure": {"cell": {"a": 4.795}, "sites": [["Ca", "4a", 0, 0, 0], ["O", "4b", 0.5, 0.5, 0.5]], "relaxed_in": "r²SCAN", "starting_structure": "a measured one from the Crystallography Open Database"}, "ground_state": {"method": "r²SCAN", "program": "our DFT code", "energy_above_hull_meV_per_atom": 0, "magnetic_order": "none"}, "notes_on_the_results": {"notes": ["Charges from +2 to −2 were calculated, in a supercell of 54 atoms whose images lie 10.2 Å apart. There, at one mean-value k-point, away from Γ, VASP relaxed 14 defect structures with PBEsol, and then, with r²SCAN, the best at each charge that the defect held. A relaxation stops, often at its first step in the second functional, once it is predicted to gain under 4 meV more in the first or 8 meV in the second, and that gain is counted. One that runs out of steps may have up to 50 meV left. The size correction (after Kumagai and Oba) uses a static permittivity of 14.0.", "Aligned by the mean electrostatic potential, HSE06's valence-band top lies 0.72 eV below r²SCAN's, and its conduction-band bottom 0.40 eV above r²SCAN's, whose gap is 4.19 eV with the supercell's settings. Unless it is said below, a deep level stays put while those edges move, so its depth changes by that edge's shift.", "The formation energies and levels are from single points in our DFT code with r²SCAN, at the same k-point, on the structures that VASP relaxed: the perfect cell's and the defect's at charges of +2, +1 and 0, and also as the trapped hole distorts it. The elements' energies are our DFT code's too, as the chemical potentials are. The structures, the spins, the orbitals that decide which states count and the relaxation that follows a capture are VASP's. So are r²SCAN's own gap and band edges above, and the energy by which the perfect crystal traps a carrier, which therefore compares only roughly with the energies here.", "At the level (+1/0) the hole is localised on a single S (one with 6 Ca neighbours). Its energy is taken from the orbital that it empties, in the distorted cell with that orbital filled, since r²SCAN would spread it out, and moves with the valence-band top from r²SCAN to HSE06. In our tests holes that spread this far over their neighbours came out 0.2 to 0.3 eV too deep in a cell of the usual size.", "At a charge of 0, it has 6 Ca at 2.57 Å, where O had 6 Ca at 2.40 Å. At a charge of +1 the defect has the localised hole. 42% of its orbital is on one S, with 32% in all on two O nearby. The S's 6 bonds to Ca, of 2.57 Å, lengthen by 0.03 Å.", "At a charge of +2 it or the atoms near it can rearrange, but the best such structure that was found misses being stable by 0.23 eV where it comes nearest: it has 1 O at 1.73 Å and 2 Ca at 2.50 Å, where O had 6 Ca at 2.40 Å, and lies 0.5 Å off the site, and one O atom has moved 1.2 Å towards the defect's site.", "The following capture's numbers are only for information, and aren't settled, since the carrier is loosely trapped, and in GaN such a one's emission came out 0.8 eV too low. At a charge of +1 the defect can capture an electron from the conduction-band bottom, which frees 4.79 eV. The atoms then move, by 0.9 amu^½ Å in mass-weighted distance, and give 0.67 eV to phonons, so the emission peaks at 4.12 eV. Of that relaxation, 0.43 eV is the correction for the cell's size, mostly for the ions' polarisation beyond it. The motion and its forces are only those within the cell. By the forces that set off that motion, the phonons' mean energy is 56 meV, and so the Huang–Rhys factor is 12. That makes the band 0.46 eV wide at half its height in the cold, and 0.51 eV at 300 K. The two states' parabolas cross 6.3 eV up, which is the classical barrier to capture without light. Any error in HSE06's gap passes into these energies.", "By this method a hole also traps itself in the perfect crystal, by 0.18 eV, so no more than the rest of its depth binds it to the defect."]}, "run_times": {"this_property": ["Our DFT code, r²SCAN single point, 6 runs: from 4 s (2 atoms, 7×7×7 k-mesh) to 54 s (54 atoms, 1 k-point, spin-polarised, charged cell) on 4 vCPUs (Intel Xeon), summing to 2.5 min.", "Our DFT code, HSE06 single point (2 atoms, 6×6×6 k-mesh): 2 s on 16 vCPUs (Intel Xeon).", "Our DFT code, r²SCAN single point with band energies, 2 runs (2 atoms, 9×9×9 k-mesh): 4 s (bands at 4 k-points) and 7 s (bands at 37 k-points) on 4 vCPUs (Intel Xeon).", "Our DFT code, r²SCAN DFPT Γ-point phonons, permittivity and Born charges with their ground state (2 atoms, 7×7×7 k-mesh, 7×7×7 k-mesh for the density and further k-points of its own for the field's response): 7 s on 4 vCPUs (Intel Xeon).", "pydefect, finite-size charge corrections, 19 runs: 2 to 4 s each on 4 vCPUs, summing to 50 s.", "Its runs, timed or not, include those on the perfect crystal, and any on an element, but not those behind its hull of competing phases."]}}